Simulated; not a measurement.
{"formula": "KAmHfZrO6", "space_group": "Cm", "property": "orbital make-up of the electronic states", "method": {"name": "r²SCAN, with Löwdin's projections of the states", "program": "our DFT code", "known_error": "In our tests on 61 crystals, our DFT code and VASP agreed within 0.05 eV on a centre and 1 point on a share nine times in ten, but another choice of orbitals often changes a share by 10 to 60% of itself, and typically moves a centre by 0.1 eV, or by 0.3 for an early metal's d and 0.7 for a metal's p."}, "notes": ["Our DFT code projects the states on free atoms' orbitals, made orthogonal by Löwdin's method, and our own script averages over energy, so counts and shares are approximate.", "A shell's centre is the mean energy of the middle 80% of its filled states, over all its element's atoms, and its marks are the means around their 10% and 90% points. Its count includes its share of the bonds, so a formally empty shell has one too.", "What a shell has below the lowest energy that is counted, as in the 2s bands of N, O and F, is left out, so its count can be short.", "Energies are from the valence-band top, and states are counted down to −12 eV, or −17 for K 3p. A shell may have gaps between its marks, so its centre is a mean and needn't be a level. Weight in a distant band can pull a mark far out, and the centre too.", "In reality the 5f states of Am are much changed by spin–orbit coupling and by correlation, which are left out, so their figures are only a rough guide.", "The shares of the highest filled and the lowest empty state are means over any states that are degenerate with them. Those within 0.3 eV can differ, since a flatter band nearby can outweigh that state.", "The rest of the states lies in shells that aren't named, such as most elements' outer s, or in no orbital, as between the atoms. Most metals' empty p shells aren't projected on, so their neighbours' counts and shares take in part of that weight.", "The d shell of Am is wide enough to take in part of the neighbours' states, so its weight in the filled states can be too high.", "These states are calculated without spin–orbit coupling, which would split Hf 5d.", "The remaining notes are on the crystal's structure and ground state.", "Nearly all the compounds of Am from which the hull is built are copies of like elements' compounds, so a missing competing phase is likelier than usual.", "A partly filled 5f shell has several states in r²SCAN, and a calculation can end in one that is up to 0.1 eV per atom above the lowest, with another gap and another ranking of the magnetic orders. An order of the 5f electrons can distort a crystal far more here than it really does: in our tests it strained a cubic one by 3.5%. In our tests against measurement, r²SCAN bound trivalent americium too weakly, by about 0.8 eV for each Am atom, and tetravalent by 0.4. So it can make americium divalent where it really isn't.", "The ground state's moments on americium are the spins alone, without the orbital moments that spin–orbit coupling brings. In trivalent americium, the usual kind, the orbital moment cancels the spin, so americium may really have no moment.", "r²SCAN puts the filled 5f levels of americium too high and the empty ones too low, so the real gap may be much wider than r²SCAN's, as it was by 1.5 to 2 eV in our tests of three dioxides.", "The ground state's two gaps alone don't show whether spin–orbit coupling has inverted the bands.", "With spin–orbit coupling a gap in r²SCAN is usually too narrow, unless the bands are inverted, so it needn't be nearer the real one than the gap without.", "r²SCAN can choose the wrong magnetic order, or give one to a crystal that really has none."], "values": {"filled_shells": {"K 3p": {"electrons_per_atom": 5.9, "centre_eV": -12.35, "lower_mark_eV": -12.4, "upper_mark_eV": -12.3}, "Am 6d": {"electrons_per_atom": 1.1, "centre_eV": -3.64, "lower_mark_eV": -4.9, "upper_mark_eV": -2.1}, "Am 5f": {"electrons_per_atom": 6.2, "centre_eV": -0.61, "lower_mark_eV": -2.3, "upper_mark_eV": -0.1}, "Hf 5d": {"electrons_per_atom": 1.7, "centre_eV": -4.05, "lower_mark_eV": -5.0, "upper_mark_eV": -2.6}, "Zr 4d": {"electrons_per_atom": 1.8, "centre_eV": -4.0, "lower_mark_eV": -5.1, "upper_mark_eV": -2.4}, "O 2p": {"electrons_per_atom": 4.9, "centre_eV": -3.04, "lower_mark_eV": -4.7, "upper_mark_eV": -1.6}}, "shares_within_0.3_eV_of_the_valence_band_top_percent": {"Am 5f": 88, "O 2p": 9, "Am 6d": 1, "the rest": 1}, "shares_within_0.3_eV_of_the_conduction_band_bottom_percent": {"Am 5f": 85, "O 2p": 11, "Am 6d": 2, "the rest": 2}, "shares_of_the_highest_filled_state_percent": {"Am 5f": 80, "O 2p": 18, "Am 6d": 1, "the rest": 1}, "shares_of_the_lowest_empty_state_percent": {"Am 5f": 87, "O 2p": 8, "Am 6d": 2, "Hf 5d": 1, "the rest": 2}, "other_spins_edge_below_the_valence_band_top_eV": 1.3, "other_spins_edge_above_the_conduction_band_bottom_eV": 2.23, "top_and_bottom_have_opposite_spins": false}, "structure": {"cell": {"a": 10.13, "b": 5.814, "c": 5.851, "beta": 125.19}, "sites": [["K", "2a", 0, 0, 0], ["Am", "2a", 0.4491, 0, 0.4261], ["Hf", "2a", 0.7539, 0, 0.2586], ["Zr", "2a", 0.2516, 0, 0.7474], ["O", "2a", 0.0128, 0, 0.4764], ["O", "2a", 0.5162, 0, 0.1061], ["O", "4b", 0.2519, 0.2422, 0.0164], ["O", "4b", 0.3046, 0.2338, 0.5406]], "relaxed_in": "r²SCAN", "starting_structure": "a guess, made by putting other elements into another crystal's structure, with its cell estimated from like compounds, by learned potentials and a fit to DFT's volumes"}, "ground_state": {"method": "r²SCAN", "program": "our DFT code", "energy_above_hull_meV_per_atom": 67, "magnetic_order": "ferromagnetic"}, "notes_on_the_results": {"notes": ["The highest energy at which K 3p holds most of the states is −12.20 eV, and the next band begins 1.25 eV above that.", "The remaining notes are on the crystal's structure and ground state.", "The crystal's relaxation began in space group F-43m with 10 atoms in the primitive cell, and didn't keep that symmetry."]}, "run_times": {"this_property": ["Our DFT code, r²SCAN single point with density of states (10 atoms, 7×7×7 k-mesh, 14×14×14 k-mesh for the density of states, spin-polarised): 5.0 min on 16 vCPUs (Intel Xeon)."]}}